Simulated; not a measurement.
{"formula": "Li2CaAl2Ge2", "space_group": "R-3m", "property": "optical response and colour of a metal", "method": {"name": "r²SCAN", "program": "dft", "known_error": "In our tests on 21 metals, its reflectance near 633 nm missed the measured one by 4 percentage points in the median, but by 19 to 28 in copper, TiN and AuAl₂, and in an earlier test by 38 in VN."}, "notes": ["The spectrum is that of independent particles, without local fields or spin–orbit coupling. The free electrons' damping isn't calculated, but taken as 0.1 eV. The transitions between bands are smeared by 0.1 eV, and their lifetimes, which would smooth peaks and dips, are left out.", "A reflectance is a flat surface's at normal incidence, and the colour is that of its mirror reflection in daylight. They and ε are means over polarisations. The film is free-standing and has that mean ε, and the sunlight is AM1.5G. The sphere is far smaller than the wavelength, and a value for a range is a mean over photon energy.", "The lowest plasmon is taken as the first energy at which ε₁ rises through zero with an ε₂ under 2, or under 5 if that zero is sharp. The strongest peak of energy loss can lie far higher. Over 8 eV ε₁ often grazes zero, so the plasmon can be many eV wide, and another zero could have counted. Its energy hasn't been tested against measurement."], "values": {"unscreened_plasma_energy_of_free_electrons_eV": 2.22, "least_unscreened_plasma_energy_over_polarisations_eV": 1.82, "polarisation_of_plasmon_and_onset": "across c", "lowest_plasmon_eV": 14.17, "interband_onset_eV": 0.81, "reflectance_percent": {"450 nm": 55, "550 nm": 52, "633 nm": 48, "650 nm": 47}, "permittivity_at_633_nm": {"ε1": 24, "ε2": 15}, "interband_ε2": {"0.5 eV": 1.0, "0.75 eV": 0.68, "1 eV": 7.0, "1.25 eV": 11, "1.5 eV": 12, "2 eV": 16, "3 eV": 24, "5 eV": 6.5}, "colour_CIELAB": {"L*": 77, "a*": -2, "b*": -3, "C*": 4}, "sunlight_absorbed_by_an_opaque_piece_percent": 53, "daylight_through_a_10_nm_film_percent": 16, "width_of_hyperbolic_range_eV": 0.0, "absorption_of_a_small_sphere_in_water_um2_per_um3": {"400 to 700 nm": 7.1, "700 to 1350 nm": 2.3}, "mean_interband_ε2_from_800_to_2500_nm": 6.5}, "structure": {"cell": {"a": 4.258, "c": 24.678}, "sites": [["Li", "6c", 0, 0, 0.1483], ["Ca", "3a", 0, 0, 0], ["Al", "6c", 0, 0, 0.4431], ["Ge", "6c", 0, 0, 0.2567]], "relaxed_in": "r²SCAN", "starting_structure": "a calculated one from the Alexandria database"}, "ground_state": {"method": "r²SCAN", "program": "dft", "energy_above_hull_meV_per_atom": 17, "magnetic_order": "none"}, "notes_on_the_results": {"notes": ["The free electrons' plasma energy is 2.22 eV (2.4 across c and 1.8 along c). The plasmon is given for light polarised across c, where the crystal conducts best. That polarisation's ε₁ first rises through zero at 0.49 eV, but with an ε₂ of 5.4 that is too damped to count as a plasmon. The lowest zero that is sharp, or has little loss, is the plasmon at 14.17 eV.", "Up to 8 eV, the mean ε₂ of the transitions between bands has a local peak of 31 at 2.5 eV. For light polarised across c, the ε₂ of the transitions between bands first reaches 1 at 0.81 eV. A clear window, in which it stays under 1 just above the plasmon, is looked for only where the plasmon lies under 5 eV.", "At 633 nm, depending on the polarisation, it reflects 50% across c and 44% along c, a contrast of 6 points.", "The absorption of a small sphere of it in water has no strong, clear peak between 0.5 and 5 eV, but rises to 60 μm² per μm³ by 5 eV. The sphere's plasmon needs ε₁ near −3.5 and a small ε₂.", "From 3.13 eV to 3.64 eV, ε₁ is negative for one polarisation and positive for another, and that is the widest of several such stretches. But to count as hyperbolic it has to be larger in size than ε₂ in both, and no such range is 0.05 eV wide. Within that stretch it comes nearest at 3.44 eV, where ε is −7.6 + 25i across c and 6.7 + 22i along c."]}, "run_times": {"this_property": ["r²SCAN single point with independent-particle optics (7 atoms, 500 k-points, 70 bands, k·p interpolation between the k-points): 56 s on 4 vCPUs (Intel Xeon)."]}}